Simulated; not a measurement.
{"title": "On fluorinated β-Ga₂O₃(010), with 11.6 F per nm², one Ga atom takes 3 I in exchange for the surface's halide", "sort": "ligand exchange", "process": "A model of a step in thermal atomic layer etching. Materials and reagents are varied systematically, so this pair needn't be a known or workable etch.", "surface": "fluorinated β-Ga₂O₃(010), with 11.6 F per nm². The reacting atom is one of the top Ga atoms, chosen for its bonds to F. It starts with 3 F and 2 O as neighbours, of which no F is terminal.", "notation": "Each energy is that of its equation's right side less the left, so it's negative where energy is released. What isn't in square brackets is a gas.", "series": [{"series": "On fluorides and fluorinated surfaces, a metal atom takes 3 I in exchange for the surface's halide", "what_changes": "the surface", "here": "fluorinated β-Ga₂O₃(010), with 11.6 F per nm²"}, {"series": "On fluorinated β-Ga₂O₃(010), with 11.6 F per nm², one Ga atom takes 3 of an anionic ligand in exchange for the surface's halide", "what_changes": "the ligand", "here": "I"}, {"series": "On fluorinated β-Ga₂O₃(010), with 11.6 F per nm², one Ga atom takes one I after another", "what_changes": "their number", "here": 3}, {"series": "On fluorides and fluorinated surfaces, a metal atom takes as many I as its valence", "what_changes": "the surface", "here": "fluorinated β-Ga₂O₃(010), with 11.6 F per nm²"}], "method": {"slab": "The slab was cut from the bulk crystal, with 6 planes, of which the lowest 2 are held. Some of the top layer's O were each exchanged for two F, at places that were sought with the learned potential PET-MAD and ranked in r²SCAN+rVV10. Its back has the same ending, which is held too. For this record DFT relaxed all but the 48 held atoms of the slab's 136 (Ga₄₈O₅₆F₃₂), in a periodic cell of 11.59 by 12.21 Å at 104° (1.37 nm²) that is 30 Å high.", "dft": "Plane-wave PAW DFT in our DFT code, with a cutoff of 570 eV (around which the plane waves fade out), the Γ point alone, Gaussian smearing of 0.02 eV and a dipole correction. Each gas is one molecule in a box, at the same cutoff. Structures were converged on r²SCAN+rVV10's own forces, to 0.03 eV/Å unless a doubt says otherwise, by our optimiser, in which a learned potential only chooses the next point. Each energy is then a single point with a search for lower electronic states, magnetic ones included. The values in HSE06-D3(BJ), rev-vdW-DF2, RPBE and ωB97M-V are such single points on r²SCAN+rVV10's structures, and not those methods' own minima or saddles. RPBE has no dispersion term, so can put a state that dispersion binds, as it does a large adsorbed molecule, far too high. The values on a finer k-mesh are single points on the same structures.", "search": "Each changed surface was searched with the potential PET-MAD-S 1.6, learned from r²SCAN without spin, with D3(BJ) added, in 432 to 624 relaxations from random starts, short hot dynamics, ligands placed anew and hops of anions. Only forms in which every ligand is whole and bonded to the reacting atom, and no other metal atom has moved by over 1.6 Å, were counted. Those counts include a deeper search, from new starts and with more moves of anions, for the surface with 2 I on its Ga atom and 2 F fewer, the surface with 3 I on its Ga atom and 3 F fewer and the surface without its Ga atom and 3 F. The vacancy was also searched without the limit on moves. Molecules' shapes and spins were searched with the learned potential OrbMol-v2. DFT relaxed the lowest one or few of each, and its own lowest is given. A lower form may exist."}, "known_errors": ["This sort missed our check against the temperatures at which chlorosilanes and TiCl₄ begin to etch fluoride powders, which tests only an order. Over 17 cases, the energy of an atom's whole removal from one flat face in r²SCAN+rVV10 put 28 of 38 like pairs (74%) in the measured order, where the mark was 75% and chance gives 50%. Those cases rest on seven slabs, and no other ligand or sort of surface was tested.", "A search with twice the effort and another seed led DFT to a form of one of the changed surfaces over 0.1 eV lower in 11 of 46 repeated cases (by up to 1.33 eV). Those repeats were made without any deeper search. On halides, slabs with 1.5 to 2.1 times the atoms changed 12 cases' energies by 0.076 eV on average (2.1% of their mean size), and by at most 0.22. VASP, on the same structures and where it found the same total moments, changed 26 cases' energies by 0.035 eV on average (1.3% of their mean size), and by at most 0.18. A finer k-mesh changed 24 cases' energies by 0.007 eV on average (0.2% of their mean size), and by at most 0.08.", "With two or more ligands on the atom, one search alone can miss a far lower form. ", "Molecules and crystals passed our check of the changes between like cases, against measured or tabulated enthalpies, which include the vibrations that these energies lack. r²SCAN+rVV10's mean errors, with their shares of the enthalpies' mean size, were 0.17 eV (5%) for 19 sublimations of halides, 0.10 eV (9%) for 13 gaseous dimers and adducts, 0.31 eV (33%) for 9 gas reactions that each exchange two to four F for Cl (half of it from InF₃ alone) and 0.33 eV (35%) for 4 reactions that form gaseous acetylacetonates. In the first two groups its values mostly lie above the enthalpies. On r²SCAN+rVV10's structures the four shares were 4, 8, 50 and 52% in HSE06-D3(BJ); 11, 10, 39 and 46% in rev-vdW-DF2; 43, 42, 41 and 53% in RPBE; 4, 5, 35 and 24% in ωB97M-V.", "Energies are electronic ones, extrapolated to no smearing, with no zero-point, thermal or entropy terms and no spin–orbit coupling. They hold for this slab and coverage, and the slab's size wasn't varied for this case.", "These are differences between minima. No barrier was calculated, nor any decomposition of the ligands, and each gas is the one written molecule, though some would condense or form larger ones."], "values": [{"quantity": "energy to take up the last ligand from its acid", "definition": "[the surface with 2 I on its Ga atom and 2 F fewer] + HI → [the surface with 3 I on its Ga atom and 3 F fewer] + HF", "eV": {"r²SCAN+rVV10": 0.13, "HSE06-D3(BJ)": -0.31, "rev-vdW-DF2": -0.18, "RPBE": -0.66, "ωB97M-V": 0.1, "r²SCAN+rVV10 on a finer k-mesh": 0.16}, "agreement": "The 4 methods with dispersion disagree on the sign, and span 0.44 eV, at least twice the size of r²SCAN+rVV10's value. RPBE, without dispersion, has the opposite sign to r²SCAN+rVV10."}, {"quantity": "energy for the atom to leave with its ligands", "definition": "[the surface with 3 I on its Ga atom and 3 F fewer] → [the surface without its Ga atom and 3 F] + GaI₃", "eV": {"r²SCAN+rVV10": 3.58, "HSE06-D3(BJ)": 3.66, "rev-vdW-DF2": 3.05, "RPBE": 1.3, "ωB97M-V": 3.58, "r²SCAN+rVV10 on a finer k-mesh": 3.58}, "agreement": "The 4 methods with dispersion agree on the sign, and span 0.61 eV, or 17% of r²SCAN+rVV10's value. RPBE, without dispersion, has the same sign as r²SCAN+rVV10."}, {"quantity": "energy for the atom to leave as its plain halide", "definition": "[the starting surface] → [the surface without its Ga atom and 3 F] + GaF₃", "eV": {"r²SCAN+rVV10": 4.97, "HSE06-D3(BJ)": 4.35, "rev-vdW-DF2": 3.98, "RPBE": 2.21, "ωB97M-V": 4.9, "r²SCAN+rVV10 on a finer k-mesh": 4.99}, "agreement": "The 4 methods with dispersion agree on the sign, and span 0.99 eV, or 20% of r²SCAN+rVV10's value. RPBE, without dispersion, has the same sign as r²SCAN+rVV10."}, {"quantity": "energy of the whole removal from this site", "definition": "[the starting surface] + 3 HI → [the surface without its Ga atom and 3 F] + GaI₃ + 3 HF", "eV": {"r²SCAN+rVV10": 3.25, "HSE06-D3(BJ)": 2.3, "rev-vdW-DF2": 2.28, "RPBE": 0.53, "ωB97M-V": 3.19, "r²SCAN+rVV10 on a finer k-mesh": 3.26}, "agreement": "The 4 methods with dispersion agree on the sign, and span 0.97 eV, or 30% of r²SCAN+rVV10's value. RPBE, without dispersion, has the same sign as r²SCAN+rVV10."}, {"quantity": "energy of the vacancy's healing", "definition": "[the surface without its Ga atom and 3 F] → [the surface without its Ga atom and 3 F, with its other metal atoms free to change sites]", "eV": {"r²SCAN+rVV10": -1.22, "HSE06-D3(BJ)": -1.05, "rev-vdW-DF2": -0.94, "RPBE": -0.64, "ωB97M-V": -1.12, "r²SCAN+rVV10 on a finer k-mesh": -1.22}, "agreement": "The 4 methods with dispersion agree on the sign, and span 0.28 eV, or 23% of r²SCAN+rVV10's value. RPBE, without dispersion, has the same sign as r²SCAN+rVV10."}, {"quantity": "dimerisation energy of the product", "definition": "2 GaI₃ → (GaI₃)₂", "eV": {"r²SCAN+rVV10": -0.85, "HSE06-D3(BJ)": -0.96, "rev-vdW-DF2": -0.71, "RPBE": -0.27, "ωB97M-V": -0.79, "r²SCAN+rVV10 on a finer k-mesh": -0.85}, "agreement": "The 4 methods with dispersion agree on the sign, and span 0.25 eV, or 29% of r²SCAN+rVV10's value. RPBE, without dispersion, has the same sign as r²SCAN+rVV10."}, {"quantity": "energy to take up the last ligand from another reagent", "definition": "[the surface with 2 I on its Ga atom and 2 F fewer] + SiI₄ → [the surface with 3 I on its Ga atom and 3 F fewer] + SiFI₃", "eV": {"r²SCAN+rVV10": -0.44, "HSE06-D3(BJ)": -0.68, "rev-vdW-DF2": -0.68, "RPBE": -1.14, "ωB97M-V": -0.48, "r²SCAN+rVV10 on a finer k-mesh": -0.41}, "agreement": "The 4 methods with dispersion agree on the sign, and span 0.24 eV, or 55% of r²SCAN+rVV10's value. RPBE, without dispersion, has the same sign as r²SCAN+rVV10."}, {"quantity": "energy of the whole removal from this site by that reagent", "definition": "[the starting surface] + 3 SiI₄ → [the surface without its Ga atom and 3 F] + GaI₃ + 3 SiFI₃", "eV": {"r²SCAN+rVV10": 1.53, "HSE06-D3(BJ)": 1.18, "rev-vdW-DF2": 0.78, "RPBE": -0.92, "ωB97M-V": 1.46, "r²SCAN+rVV10 on a finer k-mesh": 1.55}, "agreement": "The 4 methods with dispersion agree on the sign, and span 0.75 eV, or 49% of r²SCAN+rVV10's value. RPBE, without dispersion, has the opposite sign to r²SCAN+rVV10."}], "notes": ["In the search for the surface with 2 I on its Ga atom and 2 F fewer, the learned potential met a form 0.78 eV below its own lowest, in which a ligand was no longer bonded to the reacting atom, and which DFT didn't calculate. That form was passed over, so the state may be metastable.", "With 2 I, a ligand is mainly bonded to a neighbouring Ga atom.", "In the search for the surface with 3 I on its Ga atom and 3 F fewer, the learned potential met a form 0.63 eV below its own lowest, in which a ligand was no longer bonded to the reacting atom, and which DFT didn't calculate. That form was passed over, so the state may be metastable.", "With 3 I, the Ga atom has moved 5.3 Å from its site, and is already partly removed.", "The energies of leaving and removal are to the vacancy at the atom's own site. Adding the energy of healing gives them once its neighbours have moved."], "states": {"about": "All of these are r²SCAN+rVV10's, unless a key names another method. An atom's number is its place in the cell, and a bonded neighbour is any atom within about 1.3 times the sum of the covalent radii. A slab's gap and edges are those of the whole thin slab at its k-points, surface states and underside included, so they aren't the material's own. Where a molecule has no bound empty level, its LUMO is a state of its box. The dipole is the whole cell's, and is positive where its positive end is on top. Numbers differ from state to state. Positions are those of the reacting atom, its ligands and their bonded neighbours, or of the atoms around a vacancy, with the vacuum along +z.", "each": [{"state": "the starting surface", "formula": "Ga₄₈O₅₆F₃₂", "bonded_neighbours_Å": {"Ga125": "O102 1.85, O116 1.87, F109 1.93, F131 1.94, F129 1.98"}, "bonds_that_tie_it_to_the_surface_Å": {"Ga125": [1.85, 1.87, 1.93, 1.94, 1.98]}, "bader_charges_e": {"Ga125": 2.11}, "gap_eV": {"r²SCAN+rVV10": 3.34, "HSE06-D3(BJ)": 4.58}, "band_edges_from_the_vacuum_eV": {"r²SCAN+rVV10": {"highest_filled": -8.92, "lowest_empty": -5.59}, "HSE06-D3(BJ)": {"highest_filled": -9.83, "lowest_empty": -5.24}}, "dipole_e_Å": 0.0, "positions_Å": "O102 4.33 -0.01 13.62; F109 5.69 2.14 14.81; O116 2.88 2.11 14.84; Ga125 4.26 0.91 15.23; F129 5.79 0.00 16.08; F131 2.89 0.00 16.27"}, {"state": "the surface with 2 I on its Ga atom and 2 F fewer", "formula": "Ga₄₈O₅₆I₂F₃₀", "other_starts_relaxed_by_dft_lie_higher_by_eV": [0.0, 0.18], "bonded_neighbours_Å": {"Ga125": "O116 1.83, O102 1.87, F109 1.93, I136 2.63, I135 3.16"}, "bonds_that_tie_it_to_the_surface_Å": {"Ga125": [1.83, 1.87, 1.93]}, "ligands'_bonds_to_metal_atoms_Å": ["I: I135–Ga125 3.16, I135–Ga127 2.54", "I: I136–Ga125 2.63, I136–Ga126 2.62"], "rise_from_its_starting_place_Å": 0.06, "bader_charges_e": {"Ga125": 1.75, "I135": -0.33, "I136": -0.22, "sum over the ligands": -0.55}, "gap_eV": {"r²SCAN+rVV10": 2.06, "HSE06-D3(BJ)": 2.85}, "dipole_e_Å": 0.25}, {"state": "the surface with 3 I on its Ga atom and 3 F fewer", "formula": "Ga₄₈O₅₆I₃F₂₉", "other_starts_relaxed_by_dft_lie_higher_by_eV": [0.43, 0.77, 1.05, 1.08], "bonded_neighbours_Å": {"Ga124": "F130 1.88, F129 2.15, I134 2.46, I136 2.59, I135 2.86"}, "bonds_that_tie_it_to_the_surface_Å": {"Ga124": [1.88, 2.15]}, "ligands'_bonds_to_metal_atoms_Å": ["I: I134–Ga124 2.46", "I: I135–Ga119 2.55, I135–Ga124 2.86", "I: I136–Ga124 2.59, I136–Ga126 2.74"], "rise_from_its_starting_place_Å": 1.68, "bader_charges_e": {"Ga124": 1.42, "I134": -0.27, "I135": -0.29, "I136": -0.29, "sum over the ligands": -0.84}, "gap_eV": {"r²SCAN+rVV10": 2.41, "HSE06-D3(BJ)": 3.18}, "band_edges_from_the_vacuum_eV": {"r²SCAN+rVV10": {"highest_filled": -7.31, "lowest_empty": -4.91}, "HSE06-D3(BJ)": {"highest_filled": -7.75, "lowest_empty": -4.58}}, "dipole_e_Å": 0.46, "positions_Å": "Ga119 2.73 -3.78 14.85; Ga124 0.01 -1.70 16.91; Ga126 2.83 -0.10 14.84; F129 -1.20 0.02 16.47; F130 -0.08 -1.99 15.06; I134 -1.66 -2.44 18.56; I135 1.63 -4.06 17.13; I136 1.93 -0.04 17.42"}, {"state": "HI", "formula": "HI", "bonded_neighbours_Å": {"H1": "I2 1.61"}, "bader_charges_e": {"H1": -0.06, "I2": 0.06}}, {"state": "HF", "formula": "HF", "bonded_neighbours_Å": {"H1": "F2 0.92"}, "bader_charges_e": {"H1": 0.72, "F2": -0.72}}, {"state": "the surface without its Ga atom and 3 F", "formula": "Ga₄₇O₅₆F₂₉", "other_starts_relaxed_by_dft_lie_higher_by_eV": [0.31], "bonded_neighbours_Å": {"Ga125": "F129 1.74, O103 1.90, O102 1.94, O115 1.96, O113 2.07", "O115": "Ga117 1.78, Ga99 1.89, Ga125 1.96", "O102": "Ga81 1.84, Ga98 1.87, Ga125 1.94", "Ga117": "F131 1.72, F110 1.94, O115 1.78, O90 1.88", "F129": "Ga125 1.74", "F127": "Ga124 1.72", "Ga97": "O112 1.91, O101 1.92, O85 1.93, O105 2.07, O73 2.13, F110 1.94", "Ga124": "F127 1.72, F109 1.87, O114 1.83, O101 1.87"}, "gap_eV": {"r²SCAN+rVV10": 3.19, "HSE06-D3(BJ)": 4.46}, "dipole_e_Å": -0.48, "positions_Å": "Ga97 4.27 13.74 13.60; O102 1.35 11.76 13.66; O115 -0.17 13.72 14.86; Ga117 1.11 14.94 15.05; Ga124 4.48 10.82 15.21; Ga125 -0.06 11.77 14.98; F127 4.19 11.77 16.62; F129 -0.16 11.69 16.72"}, {"state": "GaI₃", "formula": "GaI₃", "bonded_neighbours_Å": {"Ga1": "I2 2.46, I3 2.46, I4 2.46"}, "bader_charges_e": {"Ga1": 1.03, "I2": -0.34, "I3": -0.34, "I4": -0.34}, "homo_lumo_gap_eV": {"r²SCAN+rVV10": 3.74, "HSE06-D3(BJ)": 4.42}, "positions_Å": "Ga1 8.20 8.28 8.62; I2 9.20 8.84 6.44; I3 6.81 6.26 8.85; I4 8.59 9.74 10.57"}, {"state": "GaF₃", "formula": "GaF₃", "bonded_neighbours_Å": {"Ga1": "F4 1.72, F2 1.72, F3 1.72"}, "bader_charges_e": {"Ga1": 2.07, "F4": -0.69}}, {"state": "the surface without its Ga atom and 3 F, with its other metal atoms free to change sites", "formula": "Ga₄₇O₅₆F₂₉", "other_starts_relaxed_by_dft_lie_higher_by_eV": [0.27, 0.5], "bonded_neighbours_Å": {"Ga124": "O112 1.88, O114 1.89, O102 1.91, O103 1.95, F127 1.94", "O114": "Ga116 1.81, Ga124 1.89, Ga99 1.94", "O102": "Ga81 1.82, Ga98 1.89, Ga124 1.91", "Ga116": "F130 1.72, F126 1.92, O114 1.81, O90 1.85", "F127": "Ga125 1.87, Ga124 1.94", "Ga97": "O85 1.89, O111 1.89, O101 1.93, O105 2.02, O73 2.20, F126 1.94", "Ga98": "O86 1.87, O112 1.88, O102 1.89, O107 1.96, O74 1.98", "Ga125": "F128 1.86, F127 1.87, F110 1.90, F109 1.90, O103 2.02, O104 2.03"}, "gap_eV": {"r²SCAN+rVV10": 3.37, "HSE06-D3(BJ)": 4.61}, "dipole_e_Å": -0.31}, {"state": "(GaI₃)₂", "formula": "Ga₂I₆", "bonded_neighbours_Å": {"Ga1": "I2 2.48, I4 2.48, I7 2.69, I3 2.69", "Ga5": "I6 2.48, I8 2.48, I3 2.69, I7 2.69"}, "bader_charges_e": {"Ga1": 1.06, "Ga5": 1.06, "I8": -0.36}}, {"state": "SiI₄", "formula": "SiI₄", "bonded_neighbours_Å": {"Si1": "I5 2.44, I3 2.44, I2 2.44, I4 2.44"}, "bader_charges_e": {"Si1": 2.04, "I5": -0.51}}, {"state": "SiFI₃", "formula": "SiI₃F", "bonded_neighbours_Å": {"Si1": "F2 1.58, I5 2.42, I3 2.42, I4 2.42"}, "bader_charges_e": {"Si1": 2.5, "F2": -0.87, "I5": -0.54}}]}, "run_times": ["r²SCAN+rVV10 relaxation in our DFT code, with the learned potential PET-MAD choosing the steps, 16 runs (132 to 136 atoms): 33 to 250 s each on 16 vCPUs (AMD EPYC, AMD EPYC 9755, Intel Xeon, Intel Xeon 6975P-C).", "r²SCAN+rVV10 single point in our DFT code, with a search for lower electronic states, 21 runs (132 to 136 atoms): 56 to 565 s each on 16 vCPUs (AMD EPYC, AMD EPYC 9755, Intel Xeon, Intel Xeon 6975P-C).", "search for low forms with the learned potential PET-MAD and D3(BJ), 8 runs (132 to 136 atoms): 1,260 to 3,575 s each on 16 vCPUs (AMD EPYC, Intel Xeon).", "search for low forms with the learned potential PET-MAD and D3(BJ), 3 runs (132 to 136 atoms): 1,759 to 1,982 s each on 32 vCPUs (AMD EPYC, Intel Xeon).", "rev-vdW-DF2 single point in our DFT code, with a search for lower electronic states, 5 runs (132 to 136 atoms): 44 to 100 s each on 16 vCPUs (AMD EPYC, Intel Xeon 6975P-C).", "RPBE single point in our DFT code, with a search for lower electronic states, 5 runs (132 to 136 atoms): 32 to 66 s each on 16 vCPUs (AMD EPYC, Intel Xeon 6975P-C).", "HSE06-D3(BJ) single point in our DFT code, with a search for lower electronic states, 3 runs (132 to 136 atoms): 14 to 20 s each on one H200.", "ωB97M-V single point in our DFT code, with a search for lower electronic states, 3 runs (132 to 136 atoms): 28 to 46 s each on one H200.", "HSE06-D3(BJ) single point in our DFT code, with a search for lower electronic states, 2 runs (136 atoms): 17 to 28 s each on one H100.", "ωB97M-V single point in our DFT code, with a search for lower electronic states, 2 runs (136 atoms): 38 to 46 s each on one H100.", "search for a molecule's low forms with the learned potential OrbMol-v2, 7 runs (2 to 7 atoms): 9 to 16 s each on 8 vCPUs (AMD EPYC, Intel Xeon).", "r²SCAN+rVV10 relaxation of a molecule in our DFT code, with the learned potential OrbMol-v2 choosing the steps, 7 runs (2 to 8 atoms): 12 to 37 s each on 16 vCPUs (AMD EPYC, Intel Xeon).", "r²SCAN+rVV10 single point of a molecule in our DFT code, with a search for lower electronic states, 12 runs (2 to 5 atoms): 27 to 211 s each on 8 vCPUs (AMD EPYC, AMD EPYC 9755, Intel Xeon).", "rev-vdW-DF2 single point of a molecule in our DFT code, with a search for lower electronic states, 6 runs (2 to 5 atoms): 18 to 76 s each on 8 vCPUs (AMD EPYC, Intel Xeon).", "RPBE single point of a molecule in our DFT code, with a search for lower electronic states, 6 runs (2 to 5 atoms): 9 to 71 s each on 8 vCPUs (AMD EPYC, Intel Xeon).", "HSE06-D3(BJ) single point of a molecule in our DFT code, with a search for lower electronic states, 3 runs (2 to 4 atoms): 19 to 23 s each on 8 vCPUs (AMD EPYC).", "ωB97M-V single point of a molecule in our DFT code, with a search for lower electronic states, 3 runs (2 to 4 atoms): 61 to 90 s each on 8 vCPUs (AMD EPYC).", "HSE06-D3(BJ) single point of a molecule in our DFT code, with a search for lower electronic states, 2 runs (4 to 8 atoms): 54 to 58 s each on 16 vCPUs (AMD EPYC, AMD EPYC 9755).", "ωB97M-V single point of a molecule in our DFT code, with a search for lower electronic states, 2 runs (4 to 8 atoms): 90 to 232 s each on 16 vCPUs (Intel Xeon).", "r²SCAN+rVV10 single point of a molecule in our DFT code, with a search for lower electronic states, 2 runs (8 atoms): 51 to 135 s each on 16 vCPUs (AMD EPYC, Intel Xeon).", "rev-vdW-DF2 single point of a molecule in our DFT code, with a search for lower electronic states (8 atoms): 31 s on 16 vCPUs (Intel Xeon).", "RPBE single point of a molecule in our DFT code, with a search for lower electronic states (8 atoms): 15 s on 16 vCPUs (Intel Xeon).", "HSE06-D3(BJ) single point of a molecule in our DFT code, with a search for lower electronic states, 2 runs (5 atoms): 11 to 17 s each on one H200.", "ωB97M-V single point of a molecule in our DFT code, with a search for lower electronic states, 2 runs (5 atoms): 18 to 20 s each on one H200."]}